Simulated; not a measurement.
{"film": "hydrogenated amorphous silicon carbonitride (SiCN:H) with 39% H", "guest": "Ti", "method": "Plane-wave PAW DFT in our DFT code, at Γ, in fixed periodic cells with one added atom of the guest. Many starts were proposed by a learned potential, and r²SCAN found every structure here, with a cutoff of 330 eV, coarse grids and a held total spin. Energies are single points at those structures, with a free spin and the program's search for lower electronic states, in r²SCAN, r²SCAN+rVV10 and PBEsol at 570 eV, and in HSE06 and DD-PBE0 at 510 eV. (The cutoffs are smooth, and the program's warnings quote their upper ends, 10% higher.) Another method may prefer another site, spin or path than r²SCAN's. DD-PBE0 is PBE0 with 1/ε∞ of exact exchange, here 0.3. A full shell with a wide gap was tested for a magnetic state only in r²SCAN. There is no spin–orbit coupling, and no thermal or zero-point term. A cell's highest filled and lowest empty Kohn–Sham levels are given where they lie at the guest, shifted for its images, which can put them outside the gap.", "cells": "The film is modelled by 5 periodic cells, with no surface, which were chosen from 12 for a low energy and a wide gap. Each was built from chosen groups, with no dangling bond, by Wooten, Winer and Weaire's bond switching on our own rough springs, at a chosen 1.9 g/cm³, so its chemistry is assumed, and a deposited film has more defects. The learned potential PET-MAD-S 1.6 then relaxed each, with or without a brief anneal, and kept whichever of 50 or more local disturbances lowered it, and r²SCAN+rVV10 relaxed it to zero stress. This record uses 4 of them.", "check_against_measurements": "We found no measured energy of solution or charge level to check these against. Ten ions' bonds in silica, two silicate glasses and As₂Se₃ were a mean of 3.7% from those in X-ray absorption, and mostly too long, which missed our mark of 3%. The measured ions have compensating charges nearby, which these lack, and six are in a glass of another composition.", "known_errors": "Cells scatter by a median 0.14 eV, and in 10 trials another seed's first search moved the stablest energy by a mean of 0.15 eV (each about 6% of a typical one), and at worst by 0.65 eV. In cells four times as large, 9 energies at charge +1 moved by a mean of 0.02 eV (about 1%), 16 at +2 by 0.10 eV (2%), and 10 at higher charges by 0.25 eV (5%), and at worst by 0.53 eV. About a tenth of charged sites have a potential that is centred away from the guest, and can be further off. VASP's r²SCAN, at the same structures, differed from 21 energies of solution by a mean of 0.04 eV (1.5%). A search twice as hard found a site over 0.1 eV lower for 16 of 81 charges, and ended that much higher for 3. Real films have rarer and deeper sites, and other defects, than a few small cells do, and their density may differ.", "film_alone": {"atoms_in_a_cell": {"Si": 36, "N": 22, "C": 28, "H": 54}, "density_g_per_cm3": 1.89, "r²SCAN_permittivity_at_Γ_as_a_median_of_three_cells": {"static": 4.92, "optical": 3.31}, "gap_at_Γ_eV": {"r²SCAN": 4.04, "r²SCAN+rVV10": 3.95, "PBEsol": 3.52, "HSE06": 4.76, "DD-PBE0": 5.89}}, "definitions": "An energy of solution is that of moving one atom from its own crystal (hcp Ti, relaxed in each semilocal method on a dense mesh), or from the vacuum, to the lowest site found in a cell. Any electrons go to or from the middle of that method's gap. A real contact sets another Fermi level, and each eV higher adds the charge × 1 eV, so a negative energy needn't mean that the metal dissolves. A charge is the whole cell's, and needn't be the guest's oxidation state. Its images are corrected by Kumagai and Oba's scheme. Charges from 0 to +3 were tried. A learned potential relaxed over 100 starts in a cell, in its voids and its bonds, and at each charge r²SCAN relaxed the lowest few and some others. The guest replaces no atom, so a slow reaction with the film could end lower. A charge has values only if r²SCAN leaves no loose electron, hole or spin in the film in at least half of the cells, though the film's own bonds may take up or give a pair of electrons. A level under 0 or over the gap lies in a band. Two of the film's atoms count as bonded up to 0.33 Å over their covalent radii's sum, unless both are Si, Ge, B or P and they share two or more N, O or C neighbours. A bond is listed as broken or made only if their distance also changes by over 0.5 Å, and a metal's contacts with metals, Si or Ge aren't listed.", "stablest_charge_at_mid-gap": {"r²SCAN": "0", "r²SCAN+rVV10": "0", "PBEsol": "0", "HSE06": "+1", "DD-PBE0": "+1"}, "its_mean_energy_of_solution_eV": {"from_its_crystal": {"r²SCAN": 0.5, "r²SCAN+rVV10": 0.41, "PBEsol": 0.65}, "from_the_free_atom": {"r²SCAN": -4.14, "r²SCAN+rVV10": -4.47, "PBEsol": -5.17, "HSE06": -3.87, "DD-PBE0": -3.81}}, "references'_moments_μB": {"the_free_atom": {"r²SCAN": 4.0, "r²SCAN+rVV10": 4.0, "PBEsol": 4.0, "HSE06": 2.0, "DD-PBE0": 2.0}}, "mean_charge_levels_over_the_valence_edge_eV": {"r²SCAN": {"+3/+2": -0.47, "+2/+1": 0.5, "+1/0": 1.96}, "r²SCAN+rVV10": {"+3/+2": -0.47, "+2/+1": 0.49, "+1/0": 1.94}, "PBEsol": {"+3/+2": -0.5, "+2/+1": 0.39, "+1/0": 1.64}, "HSE06": {"+3/+2": 0.17, "+2/+1": 1.05, "+1/0": 2.65}, "DD-PBE0": {"+3/+2": 0.77, "+2/+1": 1.64, "+1/0": 3.33}}, "methods_agree_on": {"the_stablest_charge": false, "the_sign_from_its_crystal": true, "the_sign_from_the_free_atom": true}, "by_charge": {"0": {"mean_from_its_crystal_eV": {"r²SCAN": 0.5, "r²SCAN+rVV10": 0.41, "PBEsol": 0.65}, "mean_from_the_free_atom_eV": {"r²SCAN": -4.14, "r²SCAN+rVV10": -4.47, "PBEsol": -5.17, "HSE06": -3.6, "DD-PBE0": -3.43}, "r²SCAN_lowest_sites": {"cell 1": {"from_its_crystal_eV": 0.6, "film's_bonds_changed": {"broken": {"Si–C": 1, "N–H": 1}}, "neighbours_Å": "H 1.73, C 2.09, N 2.11, N 2.35, N 2.37, Si 2.48, N 2.73", "guest's_Bader_charge_e": 1.75, "cell's_moment_μB": 0, "highest_filled_level": {"over_the_film's_valence_edge_eV": 0.9, "share_on_the_guest": 0.32}, "lowest_empty_level": {"over_the_film's_valence_edge_eV": 2.8, "share_on_the_guest": 0.72}, "atoms_within_3.6_Å_of_the_guest_xyz": "H -1.05 1.35 0.24; C -0.04 -1.48 -1.48; N 1.98 0.54 0.49; N -2.19 -0.77 0.38; N 1.04 1.25 -1.73; Si -2.19 0.14 -1.16; H 0.86 -2.11 -1.38; Si 0.44 -0.09 -2.66; H 0.97 -2.26 1.17; N 1.05 -1.60 1.95; H -2.20 -1.77 0.22; H -0.80 0.12 2.78; H 0.49 2.05 -2.02; Si 2.42 -0.48 1.76; Si 2.42 1.67 -0.74; H -1.05 2.34 2.40; Si -3.02 -0.34 1.86"}, "cell 2": {"from_its_crystal_eV": -0.35, "film's_bonds_changed": {"broken": {"Si–N": 2, "N–H": 2, "C–H": 2}, "made": {"Si–H": 2, "N–H": 1, "C–H": 1}}, "neighbours_Å": "N 1.89, N 1.90, N 1.95, C 2.16, N 2.38", "guest's_Bader_charge_e": 2.08, "cell's_moment_μB": 0, "lowest_empty_level": {"over_the_film's_valence_edge_eV": 3.04, "share_on_the_guest": 0.7}, "atoms_within_3.6_Å_of_the_guest_xyz": "N 0.01 0.16 -1.89; N 0.18 1.84 0.44; N 1.84 -0.42 0.47; C -0.67 -1.65 1.21; N -2.33 0.44 -0.16; H 2.06 -1.41 0.42; H 0.03 -2.49 1.09; H -2.76 -0.47 -0.04; H -1.68 -2.03 1.03; Si 0.28 1.91 2.13; Si 1.42 -0.57 -2.54; Si -0.21 1.78 -2.39; H -1.69 -2.09 -1.43; Si -0.67 -0.91 2.90; C -1.23 0.90 2.72; H 1.64 -1.89 -1.89; Si -2.61 1.30 1.43; Si 0.92 3.20 -0.30; Si 2.96 0.40 1.51; N 1.90 1.35 2.53; N -1.68 2.43 -1.78; N 1.11 2.80 -1.94"}, "cell 3": {"film's_bonds_changed": {"broken": {"N–H": 1, "C–H": 1}}, "neighbours_Å": "H 1.71, H 1.73, N 1.91, H 2.04, C 2.13, N 2.34, N 2.46", "guest's_Bader_charge_e": 1.85, "cell's_moment_μB": 0, "highest_filled_level": {"over_the_film's_valence_edge_eV": 0.25, "share_on_the_guest": 0.1}, "lowest_empty_level": {"over_the_film's_valence_edge_eV": 3.0, "share_on_the_guest": 0.67}, "atoms_within_3.6_Å_of_the_guest_xyz": "H 0.92 -0.79 1.21; H 1.25 0.97 0.70; N 0.84 -1.33 -1.08; H -0.03 0.84 1.86; C -0.14 1.65 -1.35; N -1.22 -1.94 0.43; C -0.99 0.35 2.16; N -2.40 0.45 -0.31; H -0.57 -0.66 -2.51; Si 0.26 -2.69 -0.24; Si -1.01 -1.50 2.14; Si -2.33 1.29 1.32; Si -1.98 1.43 -1.73; Si -2.74 -1.27 -0.39; Si 1.24 1.58 -2.60; Si 2.38 -1.44 -1.80; Si -0.86 3.22 -0.59; C -1.56 2.97 1.11; H 1.45 1.16 3.03"}, "cell 4": {"from_its_crystal_eV": 0.8, "film's_bonds_changed": {"broken": {"N–H": 1}, "made": {"Si–H": 1}}, "neighbours_Å": "H 1.85, H 1.98, H 1.99, N 2.18, N 2.19, H 2.34, N 2.37", "guest's_Bader_charge_e": 1.46, "cell's_moment_μB": 2.0, "guest's_Hirshfeld_moment_μB": 1.46, "highest_filled_level": {"over_the_film's_valence_edge_eV": 2.14, "share_on_the_guest": 0.63}, "lowest_empty_level": {"over_the_film's_valence_edge_eV": 3.4, "share_on_the_guest": 0.6}, "atoms_within_3.6_Å_of_the_guest_xyz": "H -0.28 0.09 -1.83; H 0.63 1.63 0.93; H -1.43 1.36 -0.29; N 1.44 -1.63 -0.09; N -1.85 -1.07 -0.48; H 1.60 1.25 -1.17; N -0.62 -1.30 1.89; Si -2.60 0.43 0.14; Si -1.12 -1.24 -2.31; Si -1.55 -2.33 0.73; Si 2.01 -1.26 -1.65; Si 1.31 1.25 2.28; C 2.30 0.59 -1.71; H 2.77 -0.37 1.13; Si 1.09 -1.68 2.41; C 2.34 -0.25 2.12; Si -1.43 -0.14 3.03; C 0.68 -2.07 -2.66; Si 1.22 -3.26 0.30; C -2.84 0.80 2.04"}}}, "+1": {"mean_from_its_crystal_eV": {"r²SCAN": 0.56, "r²SCAN+rVV10": 0.44, "PBEsol": 0.77}, "mean_from_the_free_atom_eV": {"r²SCAN": -4.08, "r²SCAN+rVV10": -4.44, "PBEsol": -5.05, "HSE06": -3.87, "DD-PBE0": -3.81}, "r²SCAN_lowest_sites": {"cell 1": {"from_its_crystal_eV": 0.74, "charge_correction_in_that_eV": 0.29, "film's_bonds_changed": {"broken": {"Si–C": 1, "N–H": 1}, "made": {"Si–H": 1}}, "neighbours_Å": "H 1.88, N 2.03, H 2.13, C 2.17, N 2.39, N 2.45, N 2.65", "guest's_Bader_charge_e": 1.73, "cell's_moment_μB": 1.0, "guest's_Hirshfeld_moment_μB": 0.91, "highest_filled_level": {"over_the_film's_valence_edge_eV": 0.56, "share_on_the_guest": 0.75}, "lowest_empty_level": {"over_the_film's_valence_edge_eV": 2.12, "share_on_the_guest": 0.67}, "atoms_within_3.6_Å_of_the_guest_xyz": "H -1.19 0.68 -1.29; N 1.93 0.48 0.41; H -1.07 1.49 1.09; C -0.13 -1.50 -1.56; N 1.01 1.16 -1.83; N -2.28 -0.83 0.29; N 0.96 -1.65 1.85; H 0.87 -2.30 1.06; H 0.77 -2.14 -1.46; H -2.07 -1.82 0.17; Si 0.43 -0.19 -2.77; Si -2.52 -0.06 -1.26; H -0.88 -0.15 2.69; Si 2.35 -0.57 1.68; Si 2.37 1.60 -0.83; H 0.52 1.97 -2.19; H 1.17 3.36 0.36"}, "cell 2": {"from_its_crystal_eV": 0.14, "charge_correction_in_that_eV": 0.33, "film's_bonds_changed": {"broken": {"Si–N": 1, "C–H": 1}, "made": {"Si–H": 1}}, "neighbours_Å": "N 1.94, N 2.10, C 2.13, N 2.14, N 2.40, C 2.71", "guest's_Bader_charge_e": 1.82, "cell's_moment_μB": 1.0, "guest's_Hirshfeld_moment_μB": 0.82, "highest_filled_level": {"over_the_film's_valence_edge_eV": 0.83, "share_on_the_guest": 0.74}, "lowest_empty_level": {"over_the_film's_valence_edge_eV": 2.13, "share_on_the_guest": 0.69}}, "cell 3": {"from_its_crystal_eV": 0.58, "charge_correction_in_that_eV": 0.27, "film's_bonds_changed": {"broken": {"Si–N": 1, "N–H": 1}, "made": {"Si–N": 1}}, "neighbours_Å": "H 1.78, N 2.00, H 2.07, N 2.11, N 2.37, N 2.48, N 2.65", "guest's_Bader_charge_e": 1.73, "cell's_moment_μB": 1.0, "guest's_Hirshfeld_moment_μB": 0.85, "highest_filled_level": {"over_the_film's_valence_edge_eV": 0.89, "share_on_the_guest": 0.73}, "lowest_empty_level": {"over_the_film's_valence_edge_eV": 2.71, "share_on_the_guest": 0.61}}, "cell 4": {"from_its_crystal_eV": 0.79, "charge_correction_in_that_eV": 0.32, "film's_bonds_changed": {"broken": {"N–H": 1}, "made": {"Si–H": 1}}, "neighbours_Å": "H 1.80, N 1.98, H 2.00, H 2.07, N 2.17, H 2.25, N 2.29", "guest's_Bader_charge_e": 1.72, "cell's_moment_μB": 1.0, "guest's_Hirshfeld_moment_μB": 0.82, "highest_filled_level": {"over_the_film's_valence_edge_eV": 0.23, "share_on_the_guest": 0.66}, "lowest_empty_level": {"over_the_film's_valence_edge_eV": 1.82, "share_on_the_guest": 0.64}, "atoms_within_3.6_Å_of_the_guest_xyz": "H -0.38 0.25 -1.74; N 1.26 -1.52 -0.17; H 0.48 1.73 0.89; H -1.46 1.45 -0.19; N -1.90 -0.93 -0.52; H 1.40 1.36 -1.11; N -0.75 -1.16 1.83; Si -2.70 0.57 0.12; Si 1.88 -1.13 -1.73; C 2.10 0.74 -1.70; H 2.61 -0.21 1.07; Si -1.69 -2.22 0.69; Si -1.26 -1.13 -2.34; Si 1.15 1.43 2.27; C 2.14 -0.11 2.04; Si 0.94 -1.56 2.42; Si 1.06 -3.17 0.27; C 0.54 -1.92 -2.71; Si -1.58 0.01 3.01; H 3.08 0.96 -1.29; N -0.66 -3.48 0.16; H 2.04 1.14 -2.71"}}}, "+2": {"mean_from_its_crystal_eV": {"r²SCAN+rVV10": 1.92, "PBEsol": 2.14}, "mean_from_the_free_atom_eV": {"r²SCAN": -2.57, "r²SCAN+rVV10": -2.95, "PBEsol": -3.68, "HSE06": -2.55, "DD-PBE0": -2.51}, "r²SCAN_lowest_sites": {"cell 1": {"charge_correction_in_that_eV": 1.26, "film's_bonds_changed": "none", "neighbours_Å": "N 2.19, N 2.20, N 2.33, N 2.39, H 2.42, N 2.43, H 2.48, Si 2.65", "guest's_Bader_charge_e": 1.49, "cell's_moment_μB": 2.0, "guest's_Hirshfeld_moment_μB": 1.62, "highest_filled_level": {"over_the_film's_valence_edge_eV": -0.07, "share_on_the_guest": 0.76}, "lowest_empty_level": {"over_the_film's_valence_edge_eV": 1.53, "share_on_the_guest": 0.73}, "atoms_within_3.6_Å_of_the_guest_xyz": "N 1.62 0.94 -1.15; N 0.84 -1.12 1.70; N 1.30 -1.70 -0.93; N -2.09 -1.16 -0.02; H -0.14 1.40 1.97; N -0.40 -0.40 -2.36; H -1.56 1.87 -0.49; H 1.17 2.13 0.93; Si -2.04 -0.37 -1.66; Si 1.01 -2.54 0.57; H -2.78 -0.54 0.42; Si 2.66 -0.51 -0.96; Si 0.68 0.98 -2.67; C -2.32 1.41 -1.14; C 0.59 2.22 1.85; H 2.15 1.79 -0.98; Si 0.45 -1.97 -2.47; Si 2.48 -0.61 2.25; Si -2.07 -2.60 1.06; H -0.11 2.21 -2.73; Si -0.12 -1.75 3.09"}, "cell 2": {"from_its_crystal_eV": 1.64, "charge_correction_in_that_eV": 1.29, "film's_bonds_changed": {"broken": {"Si–N": 1, "C–H": 1}, "made": {"Si–H": 1}}, "guest's_Bader_charge_e": 2.05, "cell's_moment_μB": 0, "lowest_empty_level": {"over_the_film's_valence_edge_eV": 0.18, "share_on_the_guest": 0.75}}, "cell 3": {"from_its_crystal_eV": 2.09, "charge_correction_in_that_eV": 1.23, "film's_bonds_changed": {"broken": {"Si–N": 1, "N–H": 1}, "made": {"Si–N": 2}}, "neighbours_Å": "H 1.70, N 1.97, H 1.97, N 2.03, N 2.25, N 2.34, N 2.80", "guest's_Bader_charge_e": 1.97, "cell's_moment_μB": 0, "lowest_empty_level": {"over_the_film's_valence_edge_eV": 0.33, "share_on_the_guest": 0.7}, "atoms_within_3.6_Å_of_the_guest_xyz": "H -0.59 1.59 0.02; N 0.48 0.27 1.89; H 1.94 0.30 0.15; N -0.96 -1.75 -0.40; N 1.03 -0.81 -1.83; N -1.30 0.26 -1.93; Si 0.40 -2.38 -1.17; Si 2.00 0.91 1.60; N -2.12 -0.45 1.77; Si -2.27 -1.09 -1.36; H 2.04 -0.73 -1.92; H -1.78 1.14 -2.05; Si -0.97 0.56 2.76; Si -0.02 0.02 -3.10; H 1.48 -2.88 -0.30; H -2.45 2.27 0.51; H 1.22 3.01 1.03; N 2.11 2.60 1.31"}, "cell 4": {"from_its_crystal_eV": 2.0, "charge_correction_in_that_eV": 1.25, "film's_bonds_changed": "none", "neighbours_Å": "H 1.94, H 2.04, H 2.17, N 2.26, N 2.27, N 2.29, C 2.69", "guest's_Bader_charge_e": 1.48, "cell's_moment_μB": 2.0, "guest's_Hirshfeld_moment_μB": 1.54, "highest_filled_level": {"over_the_film's_valence_edge_eV": -0.31, "share_on_the_guest": 0.7}, "lowest_empty_level": {"over_the_film's_valence_edge_eV": 1.38, "share_on_the_guest": 0.68}, "atoms_within_3.6_Å_of_the_guest_xyz": "H 0.44 1.75 0.72; H -1.47 1.36 -0.39; H 0.68 1.12 -1.73; N 1.41 -1.71 -0.41; N -1.85 -1.03 -0.81; N -0.88 -1.32 1.65; H 2.53 -0.15 0.91; C 1.96 -0.21 1.84; C 1.64 0.66 -2.04; Si 1.01 1.35 2.11; H 2.26 -1.54 0.11; Si -2.71 0.45 -0.10; Si 0.79 -1.71 2.25; Si -1.76 -2.32 0.44; Si 1.73 -1.21 -2.06; H 2.45 1.14 -1.48; Si -1.47 -1.42 -2.57; Si -1.71 -0.13 2.83; C -0.23 0.95 3.36; Si 1.00 -3.37 0.05; C 0.35 -2.06 -2.87"}}}, "+3": {"mean_from_its_crystal_eV": {"r²SCAN": 4.57, "r²SCAN+rVV10": 4.37, "PBEsol": 4.4}, "mean_from_the_free_atom_eV": {"r²SCAN": -0.07, "r²SCAN+rVV10": -0.51, "PBEsol": -1.42, "HSE06": -0.33, "DD-PBE0": -0.33}, "r²SCAN_lowest_sites": {"cell 1": {"from_its_crystal_eV": 5.03, "charge_correction_in_that_eV": 2.76, "film's_bonds_changed": "none", "neighbours_Å": "N 2.01, N 2.13, N 2.21, N 2.25, N 2.45", "guest's_Bader_charge_e": 1.84, "cell's_moment_μB": 1.0, "guest's_Hirshfeld_moment_μB": 0.9, "lowest_empty_level": {"over_the_film's_valence_edge_eV": -0.9, "share_on_the_guest": 0.76}, "atoms_within_3.6_Å_of_the_guest_xyz": "N 0.75 -0.97 1.59; N 1.48 1.02 -1.14; N 1.19 -1.58 -0.98; N -2.05 -0.93 -0.06; N -0.48 -0.26 -2.38; H -0.27 1.51 1.99; H -1.61 2.03 -0.60; H 0.95 2.33 0.91; Si 0.95 -2.49 0.49; H -2.69 -0.29 0.42; Si -2.13 -0.20 -1.74; Si 2.61 -0.41 -1.03; H 1.97 1.88 -0.89; Si 0.60 1.12 -2.71; C 0.42 2.36 1.87; C -2.40 1.58 -1.24; Si 0.35 -1.85 -2.54; Si 2.44 -0.47 2.19; Si -2.14 -2.46 1.01; Si -0.21 -1.62 3.04; C 3.42 -0.55 0.61; C -0.65 -3.44 0.43"}, "cell 2": {"from_its_crystal_eV": 4.74, "charge_correction_in_that_eV": 2.77, "film's_bonds_changed": {"broken": {"Si–C": 1}, "made": {"Si–N": 1}}, "neighbours_Å": "C 2.00, H 2.06, N 2.26, N 2.27, H 2.28, N 2.43, Si 2.63", "guest's_Bader_charge_e": 1.72, "cell's_moment_μB": 1.0, "guest's_Hirshfeld_moment_μB": 0.9, "highest_filled_level": {"over_the_film's_valence_edge_eV": -1.64, "share_on_the_guest": 0.66}, "lowest_empty_level": {"over_the_film's_valence_edge_eV": -0.49, "share_on_the_guest": 0.66}}, "cell 3": {"from_its_crystal_eV": 4.01, "charge_correction_in_that_eV": 2.81, "film's_bonds_changed": {"broken": {"Si–N": 1}, "made": {"Si–N": 2}}, "neighbours_Å": "N 1.93, H 2.00, N 2.12, N 2.33, N 2.33, N 2.56", "guest's_Bader_charge_e": 1.81, "cell's_moment_μB": 1.0, "guest's_Hirshfeld_moment_μB": 0.91, "highest_filled_level": {"over_the_film's_valence_edge_eV": -1.86, "share_on_the_guest": 0.78}, "lowest_empty_level": {"over_the_film's_valence_edge_eV": -0.28, "share_on_the_guest": 0.76}}, "cell 4": {"from_its_crystal_eV": 4.5, "charge_correction_in_that_eV": 2.78, "film's_bonds_changed": "none", "neighbours_Å": "H 1.90, H 2.09, N 2.15, N 2.16, N 2.18, H 2.28, C 2.57", "guest's_Bader_charge_e": 1.78, "cell's_moment_μB": 1.0, "guest's_Hirshfeld_moment_μB": 0.87, "highest_filled_level": {"over_the_film's_valence_edge_eV": -2.13, "share_on_the_guest": 0.67}, "lowest_empty_level": {"over_the_film's_valence_edge_eV": -1.01, "share_on_the_guest": 0.72}, "atoms_within_3.6_Å_of_the_guest_xyz": "H 0.34 1.76 0.63; H -1.46 1.45 -0.38; N -0.88 -1.19 1.55; N 1.39 -1.58 -0.48; N -1.81 -0.87 -0.84; H 0.54 1.22 -1.85; C 1.90 -0.10 1.73; H 2.51 -0.05 0.83; H 2.26 -1.46 0.03; Si 0.98 1.47 2.05; C 1.54 0.79 -2.09; Si -2.76 0.59 -0.17; Si 0.78 -1.62 2.20; Si -1.79 -2.23 0.36; Si 1.70 -1.08 -2.14; H 2.28 1.31 -1.48; Si -1.74 0.01 2.77; Si -1.48 -1.30 -2.66; Si 0.97 -3.27 -0.02; C -0.27 1.07 3.29; N -0.75 -3.46 -0.19; C 0.33 -1.94 -2.95"}}}}, "doubts": ["Some of these results are doubtful; see the notes after them."], "notes_on_the_results": {"doubts": ["No lower charge than the stablest was tried.", "At charge 0, the cells' sites rank quite differently in PBEsol than in r²SCAN, so the mean there is probably too high, and its levels unsure.", "At charge +2 in cell 4, the film ends 0.07 eV lower in r²SCAN once the guest is taken out again, and that gain isn't counted.", "At charge +2, the cells' sites rank quite differently in HSE06 and DD-PBE0 than in r²SCAN, so the mean there is probably too high, and its levels unsure.", "At charge +3 in cell 4, the film ends 0.07 eV lower in r²SCAN once the guest is taken out again, and that gain isn't counted."]}, "run_times": ["the guest's starting places, by geometry alone, 4 runs: 17 to 32 s each on 4 vCPUs (Intel Xeon).", "relaxations with a learned potential, and not DFT, 32 runs (141 atoms): 4 to 39 s each on one shared H100.", "relaxations at each charge, in r²SCAN at the searches' cutoff, in our DFT code, 4 runs (141 atoms): 203 to 208 s each on one H100.", "single points in r²SCAN, then r²SCAN+rVV10, then PBEsol, with the search for lower states, in our DFT code, 20 runs (140 to 141 atoms): 51 to 236 s each on 8 vCPUs (AMD EPYC, AMD EPYC 9755).", "single points in HSE06, then DD-PBE0, with the search for lower states, in our DFT code, 4 runs (140 atoms): 12 to 20 s each on one H200.", "relaxations at each charge, in r²SCAN at the searches' cutoff, in our DFT code, 3 runs (141 atoms): 494 to 1,850 s each on 4 vCPUs (AMD EPYC 9755).", "single points in HSE06, then DD-PBE0, with the search for lower states, in our DFT code, 16 runs (141 atoms): 25 to 56 s each on one H100.", "relaxations of the film with the guest taken out, in r²SCAN at the searches' cutoff, in our DFT code, 4 runs (140 atoms): 421 to 516 s each on 4 vCPUs (AMD EPYC 9755).", "single points in r²SCAN, with the search for lower states, in our DFT code, 4 runs (140 atoms): 72 to 190 s each on 8 vCPUs (AMD EPYC 9755).", "the free atom in r²SCAN, in our DFT code (1 atoms): 245 s on 8 vCPUs (AMD EPYC).", "the free atom in r²SCAN+rVV10, in our DFT code (1 atoms): 95 s on 8 vCPUs (AMD EPYC).", "the free atom in PBEsol, in our DFT code (1 atoms): 60 s on 8 vCPUs (AMD EPYC).", "the free atom in HSE06, in our DFT code (1 atoms): 80 s on 8 vCPUs (AMD EPYC).", "the free atom in DD-PBE0, in our DFT code (1 atoms): 155 s on 8 vCPUs (Intel Xeon).", "the guest's own crystal, relaxed in r²SCAN, in our DFT code (2 atoms): 14 s on 8 vCPUs (AMD EPYC).", "the guest's own crystal, relaxed in r²SCAN+rVV10, in our DFT code (2 atoms): 18 s on 8 vCPUs (AMD EPYC).", "the guest's own crystal, relaxed in PBEsol, in our DFT code (2 atoms): 10 s on 8 vCPUs (AMD EPYC)."]}